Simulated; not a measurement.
{"formula": "Rb2NaIrO6", "space_group": "Fm-3m", "property": "refractive index and optical absorption", "method": {"name": "r²SCAN by independent particles, moved to HSE06's gap, without excitons, local fields, phonons or spin–orbit coupling", "program": "dft", "known_error": "In our tests on 54 crystals with direct gaps over 1.2 eV, it missed the refractive index measured below the gap by 3% on average, while Abbe numbers were about a quarter too high, and absorption near the edge was often only half the measured."}, "notes": ["The onsets share the error of HSE06's gap. We have no test on such crystals, and in our tests on nine compounds of Pd, Pt or Ir without moments, none an oxide, fluoride or chloride, HSE06 missed the measured gap by 0.3 eV on average, either way."], "caution": "Some of these results are doubtful; see the notes after them.", "values": {"refractive_index_at_long_wavelengths": 2.61, "electronic_permittivity": 6.83, "refractive_index_at_589_nm": 3.5, "abbe_number": null, "onset_of_direct_absorption_at_1_per_μm_eV": 1.67, "onset_above_band_gap_eV": 0.33, "onset_of_direct_absorption_at_10_per_μm_eV": 2.28, "direct_absorption_at_589_nm_per_μm": 3.6, "efficiency_of_an_ideal_solar_cell_0.5_μm_thick_by_direct_absorption_percent": 24.6}, "structure": {"cell": {"a": 8.432}, "sites": [["Rb", "8c", 0.25, 0.25, 0.25], ["Na", "4a", 0, 0, 0], ["Ir", "4b", 0.5, 0.5, 0.5], ["O", "24e", 0.2819, 0, 0]], "relaxed_in": "r²SCAN", "starting_structure": "a calculated one from the Alexandria database"}, "ground_state": {"method": "r²SCAN", "program": "dft", "energy_above_hull_meV_per_atom": 73, "magnetic_order": "none"}, "notes_on_the_results": {"notes": ["Every transition is moved up by 0.79 eV, which makes the least direct gap 1.37 eV, as in HSE06. The band gap in HSE06 is 1.34 eV, and without phonons nothing is absorbed between the two.", "The transition across r²SCAN's least direct gap, at X, is forbidden or nearly so: its Kane energy 2|p|²/m is under 0.01 eV. The first transition at that point whose mean Kane energy is 1 eV or more lies 0.89 eV higher.", "Direct absorption that is under 1 per μm, but can still matter in a thick piece, begins at the least direct gap of 1.37 eV.", "Up to 8 eV, the mean ε₂, smoothed by 0.1 eV, has peaks of 18 at 2.9 eV and 3.9 at 4.3 eV.", "Light of 589 nm lies above the direct gap, so the index there is the real part of a complex one, which we haven't tested and which can change fast with the wavelength. The index rises by 0.3710 from 656 to 486 nm, for an Abbe number of 6.8, which doesn't count, since the crystal absorbs at or near those wavelengths.", "Sunlight (AM1.5G) offers 35.0 mA/cm² above the band gap of 1.34 eV, of which a film 500 nm thick on a mirror, with no reflection at its front, absorbs 25.7. With only the radiative loss of a perfect absorber with that gap, a film's efficiency would be 24.6%. That is as uncertain as the absorption near the edge.", "The shift exceeds the gap that it corrects, so the strength of the absorption near the edge is uncertain. If p, d or f levels of Ir form a band edge, spin–orbit coupling mixes them, which can brighten a weak or forbidden transition, though not one that parity forbids.", "Spin–orbit coupling, which is left out, narrows the least direct gap by 0.05 eV, and may move the onsets by as much.", "The remaining notes are on the crystal's structure and ground state.", "In our tests on compounds of Rh, Ir, Pd, Pt or Au with oxygen or a halogen, so narrow a gap in r²SCAN was typically 45 to 65% narrower than HSE06's, which may itself be too wide."]}, "run_times": {"this_property": ["HSE06 single point with band energies (10 atoms, 5×5×5 k-mesh, bands at 4 k-points): 12 s on 16 vCPUs (AMD EPYC).", "r²SCAN single point with independent-particle optics (10 atoms, 6×6×6 k-mesh, 77 bands, k·p interpolation between the k-points): 26 s on 4 vCPUs (Intel Xeon).", "r²SCAN single point with independent-particle optics (10 atoms, 6×6×6 k-mesh, 1 k-point for the optics, 19 empty bands): 12 s on 4 vCPUs (Intel Xeon).", "Together these used 5.7 vCPU-minutes."]}}